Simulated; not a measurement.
{"material": "amorphous SiO₂/largely crystalline HfO₂ with an oxide layer of 50% Ag and 50% Ge", "family": "dipole layers between amorphous silica and largely crystalline hafnia", "design": {"dopant": "Ag", "codopant": "Ge", "share": 50}, "added_cations_1e14_per_cm2": {"Ag": 3.63, "Ge": 3.63}, "method": "Learned potentials made this structure. NEP89 quenched the two films, and PET-MAD relaxed them, and then, with every mass set to 25 u, melted the middle of the stack at 5000 K, held it at 3200 K for 4.5 ps, cooled it to 1400 K in 9 ps and then to 100 K, and relaxed it. r²SCAN at 500 eV (PAW, Γ point, dipole correction) then relaxed it for up to 12 steps, towards 0.12 eV/Å. Atoms tagged 0 stayed where the potentials put them, and those tagged 2 moved as one body. The undoped stacks' and crystalline oxides' values were calculated beforehand in the DFT code, with the same PAW files. A threshold shift is the vacuum step of a blank, which is the same stack with a layer of HfO₂, less this stack's.", "check_against_measurements": "This method missed its check: for six elements, differences between mean shifts were 0.32 V off, where 0.25 was allowed and predicting no change gives 0.44. That supports a large change's direction, and not its size. The other quantities are unchecked. No measured shift was compared for Ag. No measured shift was compared for Ge.", "limits": "There is no silicon channel, gate metal or fixed charge, and the layer was put at the interface by hand. The potentials have no explicit long-range electrostatics. PET-MAD's energies favour large dipoles more than r²SCAN's do, so it probably exaggerates differences between layers. The slab's free faces can set its gap. The melt's height is fixed by an assumed volume for each oxide, which the added thickness mostly repeats.", "note": "This is one small glass. Its step scatters from glass to glass by 0.6 to 1.2 V, depending on the layer, so only the mean of many is a prediction. A state's shares are as the DFT code divides it among the atoms, and another division would give other shares.", "zero_of_the_shifts": "The blank only adds HfO₂ to HfO₂, which should shift nothing, yet its vacuum step lies 0.26 ± 0.05 V from that of the stack with no layer, for an unknown cause. So the zero of these shifts is unsure by about that much, and those from the blank were mostly more negative than the measured ones.", "threshold_shift_of_all_cells_V": {"mean": -0.768, "standard_error": 0.079, "cells": 123, "mean_from_the_stack_with_no_layer": -0.512}, "r2SCAN": {"vacuum_step_hafnia_less_silica_eV": 0.481, "slab_gap_eV": 2.021, "highest_filled_state_shares": {"Si": 0.0, "O": 0.45, "Hf": 0.03, "Ag": 0.52, "Ge": 0.0}, "lowest_empty_state_shares": {"Si": 0.07, "O": 0.46, "Hf": 0.0, "Ag": 0.47, "Ge": 0.0}, "threshold_shift_V": -2.398, "largest_force_left_eV_per_angstrom": 0.373, "dopants": {"Ag": {"effective_coordination_number": 5.19, "oxygen_bond_angstrom": 2.469, "share_of_its_oxygens_on_Si": 0.55, "share_of_its_oxygens_on_Hf": 0.55}, "Ge": {"effective_coordination_number": 4.3, "oxygen_bond_angstrom": 1.793, "share_of_its_oxygens_on_Si": 0.11, "share_of_its_oxygens_on_Hf": 0.94}}, "Si_O_Si_bridges": 44, "oxygens_on_one_Si": 8, "O_O_bonds": 0}, "structure_from_the_learned_potentials": {"cell_angstrom": [10.5, 10.5, 29.0], "elements": "Si Si O O Si O Si O O O O O Si O O O Si O O O O Si O O Si O O O O O Si O O O O O O Si O O Si O O O Si O O O O O O Si O Si O O O Si O Si Si O Si Si Si Si Si O Si O Si O O O O Hf O Hf O O Hf O O Hf Hf Hf O Hf Hf O Hf O O O O O O O O Hf Hf O O O Hf Hf O Hf O O O O O Hf O O Hf Hf O O O Hf O O O O O Hf O O O Hf Hf O O O O Hf Hf Hf O O O O Ag O O Ge O O O Ge O Ag Ge Ag O Ag O O O Ge", "tags": "111011001010100101001111001110011000111011100111001000000111101000000110222122221111121121111222212122212212221121122211112111211122212211212121111111111111111111", "positions_angstrom": [[9.087, 6.476, 11.707], [8.805, 5.574, 16.318], [1.809, 9.61, 10.12], [8.092, 8.083, 7.903], [0.119, 2.453, 9.226], [8.723, 7.764, 12.608], [3.524, 4.917, 7.928], [3.116, 3.634, 6.984], [1.461, 0.963, 12.01], [4.098, 6.416, 5.437], [4.034, 3.235, 11.443], [0.769, 2.7, 6.008], [0.728, 0.093, 10.931], [2.774, 8.664, 6.407], [2.64, 6.227, 7.57], [7.693, 1.581, 9.824], [5.498, 5.743, 6.069], [0.154, 3.453, 10.504], [1.29, 6.825, 5.481], [4.812, 10.078, 6.001], [4.046, 8.461, 10.635], [4.355, 4.659, 10.737], [9.338, 7.104, 16.274], [3.975, 0.521, 10.954], [6.309, 0.128, 6.195], [5.06, 5.32, 7.575], [9.364, 9.773, 14.096], [4.273, 6.014, 11.624], [3.291, 4.781, 9.51], [6.863, 2.955, 7.638], [2.055, 2.389, 6.964], [5.157, 2.039, 9.351], [5.761, 7.955, 12.764], [10.346, 6.828, 7.822], [1.585, 2.335, 8.522], [8.13, 5.674, 8.916], [0.314, 3.079, 13.347], [7.702, 1.519, 11.464], [6.133, 1.766, 11.866], [6.619, 6.899, 6.013], [10.056, 3.606, 12.04], [10.366, 0.946, 9.812], [6.163, 7.138, 10.183], [3.594, 10.123, 8.436], [2.75, 7.057, 6.176], [7.733, 5.626, 11.479], [5.858, 4.535, 10.099], [8.017, 0.006, 11.973], [6.418, 1.572, 5.436], [9.166, 7.465, 5.581], [8.645, 2.733, 11.965], [3.431, 10.082, 6.829], [10.021, 4.987, 6.07], [7.791, 7.989, 6.296], [2.642, 0.963, 6.466], [6.151, 4.342, 5.462], [6.517, 0.387, 7.78], [5.088, 7.446, 11.398], [9.61, 7.194, 10.261], [3.413, 9.818, 10.01], [4.828, 1.909, 10.929], [9.66, 3.036, 7.991], [6.958, 5.709, 10.075], [9.029, 7.041, 8.742], [10.364, 6.546, 6.211], [6.956, 3.012, 6.005], [6.589, 1.735, 8.665], [8.534, 3.008, 5.608], [9.867, 3.431, 6.416], [3.198, 0.94, 15.49], [9.041, 9.376, 12.586], [7.341, 9.453, 5.742], [5.845, 7.515, 23.558], [8.238, 9.264, 21.551], [3.038, 0.514, 23.506], [8.392, 0.252, 15.547], [5.516, 2.265, 21.747], [9.654, 0.511, 22.036], [5.845, 0.515, 23.558], [2.988, 9.266, 21.549], [0.592, 7.696, 17.161], [8.548, 2.038, 14.97], [9.902, 2.668, 17.896], [2.875, 2.172, 19.481], [10.427, 2.814, 15.294], [6.989, 9.264, 23.136], [9.014, 7.536, 19.859], [8.089, 2.272, 19.241], [4.403, 7.515, 22.032], [5.494, 7.475, 15.857], [2.989, 9.457, 16.0], [1.576, 0.891, 18.618], [2.725, 7.873, 17.404], [5.516, 5.764, 21.746], [2.987, 2.266, 21.549], [0.596, 0.511, 23.562], [2.987, 5.768, 21.549], [6.592, 6.426, 18.392], [8.286, 4.016, 23.51], [7.992, 5.741, 19.509], [1.741, 5.762, 23.136], [5.845, 4.016, 23.56], [0.266, 9.263, 21.748], [4.01, 2.107, 17.827], [6.99, 5.764, 23.137], [1.74, 2.262, 23.136], [4.758, 3.512, 15.792], [6.99, 2.264, 23.137], [0.595, 4.013, 23.564], [3.036, 4.014, 23.505], [7.286, 5.038, 16.182], [10.413, 9.227, 18.251], [8.237, 2.266, 21.552], [5.893, 4.215, 17.33], [1.095, 5.876, 18.295], [3.037, 7.515, 23.508], [9.653, 7.512, 22.037], [4.404, 4.016, 22.032], [9.596, 0.65, 19.82], [9.474, 4.074, 19.978], [1.778, 3.197, 16.145], [3.047, 5.578, 19.296], [0.265, 5.763, 21.75], [6.532, 9.051, 18.539], [1.642, 3.776, 19.343], [4.114, 7.296, 19.773], [0.265, 2.263, 21.752], [5.054, 7.638, 17.854], [4.066, 3.949, 19.937], [4.49, 9.692, 17.339], [0.597, 7.512, 23.561], [1.742, 9.261, 23.136], [9.653, 4.012, 22.037], [8.544, 0.27, 17.628], [8.286, 7.515, 23.511], [8.286, 0.513, 23.509], [4.242, 0.644, 19.922], [8.332, 9.434, 19.361], [4.405, 0.516, 22.034], [5.562, 0.525, 18.424], [5.515, 9.265, 21.746], [6.626, 2.147, 17.69], [8.237, 5.767, 21.552], [6.954, 3.979, 19.268], [2.317, 9.166, 19.414], [1.151, 8.794, 15.631], [7.038, 0.647, 19.823], [0.127, 4.266, 18.58], [0.026, 0.803, 16.172], [10.303, 9.447, 11.586], [6.693, 9.845, 14.874], [5.599, 8.536, 14.487], [3.91, 9.026, 14.319], [3.504, 0.685, 13.259], [3.38, 2.545, 16.192], [1.608, 7.27, 9.65], [9.17, 5.219, 17.911], [0.973, 0.186, 14.049], [10.064, 5.283, 12.194], [9.825, 4.658, 15.497], [4.296, 5.504, 17.75], [10.427, 0.642, 18.0]]}, "structure_after_r2SCAN": {"cell_angstrom": [10.5, 10.5, 29.0], "elements": "Si Si O O Si O Si O O O O O Si O O O Si O O O O Si O O Si O O O O O Si O O O O O O Si O O Si O O O Si O O O O O O Si O Si O O O Si O Si Si O Si Si Si Si Si O Si O Si O O O O Hf O Hf O O Hf O O Hf Hf Hf O Hf Hf O Hf O O O O O O O O Hf Hf O O O Hf Hf O Hf O O O O O Hf O O Hf Hf O O O Hf O O O O O Hf O O O Hf Hf O O O O Hf Hf Hf O O O O Ag O O Ge O O O Ge O Ag Ge Ag O Ag O O O Ge", "tags": "111011001010100101001111001110011000111011100111001000000111101000000110222122221111121121111222212122212212221121122211112111211122212211212121111111111111111111", "positions_angstrom": [[9.045, 6.613, 11.711], [8.297, 6.166, 16.076], [1.736, 9.703, 10.082], [8.092, 8.083, 7.903], [0.113, 2.476, 9.23], [8.758, 7.906, 12.618], [3.524, 4.917, 7.928], [3.116, 3.634, 6.984], [1.441, 1.313, 11.755], [4.098, 6.416, 5.437], [4.043, 3.181, 11.42], [0.769, 2.7, 6.008], [0.718, 0.23, 10.894], [2.774, 8.664, 6.407], [2.64, 6.227, 7.57], [7.702, 1.623, 9.789], [5.498, 5.743, 6.069], [0.13, 3.513, 10.48], [1.29, 6.825, 5.481], [4.812, 10.078, 6.001], [3.842, 8.348, 10.484], [4.374, 4.607, 10.721], [8.955, 7.643, 15.938], [4.006, 0.43, 10.945], [6.309, 0.128, 6.195], [5.06, 5.32, 7.575], [9.196, 10.045, 14.105], [4.235, 5.97, 11.584], [3.308, 4.721, 9.496], [6.863, 2.955, 7.638], [2.055, 2.389, 6.964], [5.148, 2.014, 9.344], [5.525, 8.08, 12.616], [10.346, 6.828, 7.822], [1.585, 2.335, 8.522], [8.13, 5.674, 8.916], [0.111, 3.265, 13.414], [7.7, 1.572, 11.421], [6.133, 1.746, 11.841], [6.619, 6.899, 6.013], [9.99, 3.707, 12.005], [10.278, 0.966, 9.752], [6.041, 7.126, 10.073], [3.594, 10.123, 8.436], [2.75, 7.057, 6.176], [7.658, 5.82, 11.488], [5.892, 4.513, 10.119], [8.057, 0.052, 11.844], [6.418, 1.572, 5.436], [9.166, 7.465, 5.581], [8.586, 2.837, 11.877], [3.431, 10.082, 6.829], [10.021, 4.987, 6.07], [7.791, 7.989, 6.296], [2.642, 0.963, 6.466], [6.151, 4.342, 5.462], [6.517, 0.387, 7.78], [4.946, 7.429, 11.274], [9.564, 7.314, 10.248], [3.338, 9.816, 9.995], [4.823, 1.82, 10.918], [9.66, 3.036, 7.991], [6.929, 5.746, 10.061], [9.029, 7.041, 8.742], [10.364, 6.546, 6.211], [6.956, 3.012, 6.005], [6.589, 1.735, 8.665], [8.534, 3.008, 5.608], [9.867, 3.431, 6.416], [2.742, 1.394, 15.357], [9.067, 9.517, 12.616], [7.341, 9.453, 5.742], [5.184, 8.14, 23.396], [7.576, 9.889, 21.388], [2.376, 1.139, 23.343], [8.027, 0.544, 15.38], [4.855, 2.89, 21.585], [8.993, 1.136, 21.874], [5.183, 1.14, 23.396], [2.326, 9.89, 21.386], [0.259, 8.206, 16.794], [8.14, 2.342, 14.778], [9.251, 3.398, 17.617], [2.251, 2.802, 19.336], [9.875, 3.257, 15.385], [6.327, 9.889, 22.973], [8.343, 8.169, 19.689], [7.498, 2.956, 19.037], [3.742, 8.14, 21.869], [4.467, 8.253, 15.544], [2.814, 9.8, 15.602], [0.951, 1.517, 18.596], [2.327, 8.357, 17.198], [4.855, 6.389, 21.584], [2.326, 2.891, 21.387], [-0.066, 1.136, 23.399], [2.326, 6.393, 21.387], [6.04, 7.045, 18.058], [7.624, 4.64, 23.348], [7.374, 6.388, 19.309], [1.079, 6.387, 22.974], [5.183, 4.641, 23.398], [-0.396, 9.888, 21.586], [3.467, 2.703, 17.709], [6.328, 6.389, 22.974], [1.079, 2.887, 22.974], [4.224, 4.02, 15.596], [6.328, 2.888, 22.974], [-0.066, 4.638, 23.402], [2.374, 4.639, 23.342], [6.749, 5.697, 15.9], [10.198, 9.625, 18.041], [7.576, 2.89, 21.39], [5.363, 4.836, 17.079], [0.558, 6.427, 17.988], [2.376, 8.14, 23.345], [8.991, 8.137, 21.874], [3.742, 4.64, 21.87], [8.963, 1.194, 19.54], [8.835, 4.719, 19.776], [1.272, 3.656, 16.074], [2.439, 6.139, 19.103], [-0.396, 6.387, 21.587], [5.723, 9.606, 18.662], [0.991, 4.401, 19.203], [3.524, 7.852, 19.604], [-0.397, 2.888, 21.589], [4.408, 8.23, 17.768], [3.435, 4.558, 19.783], [3.968, 10.314, 17.163], [-0.065, 8.137, 23.399], [1.08, 9.886, 22.973], [8.991, 4.637, 21.875], [7.959, 0.335, 17.397], [7.625, 8.14, 23.348], [7.625, 1.138, 23.346], [3.619, 1.269, 19.776], [7.543, 10.002, 19.252], [3.743, 1.141, 21.871], [4.922, 1.173, 18.283], [4.854, 9.89, 21.583], [6.135, 2.739, 17.478], [7.576, 6.391, 21.389], [6.324, 4.629, 19.029], [1.788, 9.697, 19.236], [0.962, 9.214, 15.248], [6.45, 1.319, 19.612], [-0.495, 4.899, 18.362], [-0.491, 1.253, 16.205], [10.421, 9.613, 11.746], [6.458, 10.047, 14.586], [5.155, 9.024, 14.1], [3.674, 9.875, 13.736], [3.131, 1.772, 13.201], [2.874, 3.017, 16.047], [1.561, 7.245, 9.831], [8.566, 5.928, 17.714], [0.643, 0.843, 13.95], [10.021, 5.389, 12.087], [9.262, 5.123, 15.323], [3.747, 6.039, 17.589], [9.927, 0.908, 17.962]]}, "run_times": ["melt and quench of 2 cells with the learned potential PET-MAD, 64 runs (162 atoms): 2,078 to 6,622 s each on 4 vCPUs (AMD EPYC, Intel Xeon).", "r²SCAN relaxation, 127 runs (162 atoms): 109 to 910 s each on 16 vCPUs (AMD EPYC, Intel Xeon).", "HSE06 single point, 3 runs (162 atoms): 580 to 706 s each on 16 vCPUs (AMD EPYC)."]}